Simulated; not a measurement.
{"formula": "C9H14O5", "space_group": "P2_1", "property": "electric field gradients and quadrupole couplings", "method": {"name": "r²SCAN+rVV10", "program": "dft", "known_error": "In our tests on 74 crystals, 83 quadrupole couplings of various elements lay typically 10% from the measured ones, and within 25% four times in five, though small ones can be far off."}, "notes": ["The gradients are for atoms at rest. Vzz is the tensor's principal value of largest size. A coupling is the size of eQVzz/h, for the isotope's tabulated quadrupole moment Q (Stone, IAEA, INDC(NDS)-0833, 2021). A site's number counts its element's sites in the structure's order.", "Our tests had no ²H. Where water or a CH₃, NH₃ or NH₄ group turns, a measured coupling is an average, and can be far smaller.", "The remaining notes are on the crystal's structure and ground state.", "In a crystal of molecules, the gap in r²SCAN+rVV10 was typically 35 to 45% narrower than by G₀W₀ in our tests."], "caution": "Some of these results are doubtful; see the notes after them.", "values": {"sites": {"C1": {"Vzz_1e21_V_per_m2": 5.22, "asymmetry": 0.18}, "C2": {"Vzz_1e21_V_per_m2": 3.42, "asymmetry": 0.14}, "C3": {"Vzz_1e21_V_per_m2": 0.65, "asymmetry": 0.72}, "C4": {"Vzz_1e21_V_per_m2": -3.97, "asymmetry": 0.96}, "C5": {"Vzz_1e21_V_per_m2": 0.78, "asymmetry": 0.35}, "C6": {"Vzz_1e21_V_per_m2": 3.49, "asymmetry": 0.34}, "C7": {"Vzz_1e21_V_per_m2": 3.91, "asymmetry": 0.98}, "C8": {"Vzz_1e21_V_per_m2": 3.08, "asymmetry": 0.48}, "C9": {"Vzz_1e21_V_per_m2": 1.01, "asymmetry": 0.16}, "H1": {"Vzz_1e21_V_per_m2": 2.69, "asymmetry": 0.09, "isotope": "2H", "quadrupole_coupling_size_MHz": 0.186, "highest_NQR_line_MHz": 0.144}, "H2": {"Vzz_1e21_V_per_m2": 2.61, "asymmetry": 0.05, "isotope": "2H", "quadrupole_coupling_size_MHz": 0.18, "highest_NQR_line_MHz": 0.137}, "H3": {"Vzz_1e21_V_per_m2": 2.76, "asymmetry": 0.1, "isotope": "2H", "quadrupole_coupling_size_MHz": 0.191, "highest_NQR_line_MHz": 0.148}, "H4": {"Vzz_1e21_V_per_m2": 2.74, "asymmetry": 0.02, "isotope": "2H", "quadrupole_coupling_size_MHz": 0.189, "highest_NQR_line_MHz": 0.143}, "H5": {"Vzz_1e21_V_per_m2": 2.78, "asymmetry": 0.04, "isotope": "2H", "quadrupole_coupling_size_MHz": 0.192, "highest_NQR_line_MHz": 0.146}, "H6": {"Vzz_1e21_V_per_m2": 2.83, "asymmetry": 0.03, "isotope": "2H", "quadrupole_coupling_size_MHz": 0.196, "highest_NQR_line_MHz": 0.148}, "H7": {"Vzz_1e21_V_per_m2": 2.83, "asymmetry": 0.03, "isotope": "2H", "quadrupole_coupling_size_MHz": 0.196, "highest_NQR_line_MHz": 0.148}, "H8": {"Vzz_1e21_V_per_m2": 2.54, "asymmetry": 0.04, "isotope": "2H", "quadrupole_coupling_size_MHz": 0.175, "highest_NQR_line_MHz": 0.133}, "H9": {"Vzz_1e21_V_per_m2": 2.73, "asymmetry": 0.03, "isotope": "2H", "quadrupole_coupling_size_MHz": 0.189, "highest_NQR_line_MHz": 0.143}, "H10": {"Vzz_1e21_V_per_m2": 2.76, "asymmetry": 0.04, "isotope": "2H", "quadrupole_coupling_size_MHz": 0.191, "highest_NQR_line_MHz": 0.145}, "H11": {"Vzz_1e21_V_per_m2": 2.8, "asymmetry": 0.03, "isotope": "2H", "quadrupole_coupling_size_MHz": 0.194, "highest_NQR_line_MHz": 0.147}, "H12": {"Vzz_1e21_V_per_m2": 3.48, "asymmetry": 0.16, "isotope": "2H", "quadrupole_coupling_size_MHz": 0.24, "highest_NQR_line_MHz": 0.19}, "H13": {"Vzz_1e21_V_per_m2": 2.81, "asymmetry": 0.03, "isotope": "2H", "quadrupole_coupling_size_MHz": 0.194, "highest_NQR_line_MHz": 0.147}, "H14": {"Vzz_1e21_V_per_m2": 2.78, "asymmetry": 0.03, "isotope": "2H", "quadrupole_coupling_size_MHz": 0.192, "highest_NQR_line_MHz": 0.145}, "O1": {"Vzz_1e21_V_per_m2": -19.0, "asymmetry": 0.89, "Vzz_axis": "at 89° to its shortest bond (to C)", "isotope": "17O", "quadrupole_coupling_size_MHz": 11.7, "highest_NQR_line_MHz": 3.16}, "O2": {"Vzz_1e21_V_per_m2": 15.1, "asymmetry": 0.34, "Vzz_axis": "at 31° to its shortest bond (to C)", "isotope": "17O", "quadrupole_coupling_size_MHz": 9.33, "highest_NQR_line_MHz": 2.74}, "O3": {"Vzz_1e21_V_per_m2": 16.8, "asymmetry": 0.9, "Vzz_axis": "at 48° to the line to its nearest atom, an H", "isotope": "17O", "quadrupole_coupling_size_MHz": 10.4, "highest_NQR_line_MHz": 2.79}, "O4": {"Vzz_1e21_V_per_m2": -18.7, "asymmetry": 0.86, "Vzz_axis": "at 89° to its shortest bond (to C)", "isotope": "17O", "quadrupole_coupling_size_MHz": 11.6, "highest_NQR_line_MHz": 3.14}, "O5": {"Vzz_1e21_V_per_m2": -14.7, "asymmetry": 0.11, "Vzz_axis": "at 88° to its shortest bond (to C)", "isotope": "17O", "quadrupole_coupling_size_MHz": 9.12, "highest_NQR_line_MHz": 2.73}}}, "structure": {"cell": {"a": 7.537, "b": 6.154, "c": 10.347, "beta": 102}, "sites": [["C", "2a", 0.0342, 0, 0.1296], ["C", "2a", 0.0904, 0.1963, 0.2157], ["C", "2a", 0.2221, 0.4593, 0.4689], ["C", "2a", 0.2392, 0.2219, 0.4338], ["C", "2a", 0.2833, 0.0751, 0.5526], ["C", "2a", 0.2919, 0.2577, 0.2263], ["C", "2a", 0.3443, 0.8895, 0.1457], ["C", "2a", 0.3828, 0.1315, 0.1311], ["C", "2a", 0.4154, 0.6762, 0.8431], ["H", "2a", 0.0006, 0.0447, 0.0255], ["H", "2a", 0.0003, 0.3321, 0.1772], ["H", "2a", 0.081, 0.4195, 0.8434], ["H", "2a", 0.119, 0.4789, 0.5279], ["H", "2a", 0.1844, 0.5598, 0.3803], ["H", "2a", 0.1765, 0.0861, 0.6091], ["H", "2a", 0.295, 0.9076, 0.5214], ["H", "2a", 0.3092, 0.431, 0.209], ["H", "2a", 0.3519, 0.5171, 0.5258], ["H", "2a", 0.3544, 0.5917, 0.9157], ["H", "2a", 0.3496, 0.6222, 0.7445], ["H", "2a", 0.3826, 0.2085, 0.9458], ["H", "2a", 0.4107, 0.1249, 0.6163], ["H", "2a", 0.394, 0.8508, 0.8504], ["O", "2a", 0.0772, 0.1461, 0.3476], ["O", "2a", 0.1743, 0.8333, 0.1474], ["O", "2a", 0.2927, 0.1931, 0.001], ["O", "2a", 0.3747, 0.1953, 0.3569], ["O", "2a", 0.4577, 0.7465, 0.1542]], "relaxed_in": "r²SCAN+rVV10", "starting_structure": "a measured one from the Crystallography Open Database"}, "ground_state": {"method": "r²SCAN+rVV10", "program": "dft", "energy_above_hull_meV_per_atom": 191, "magnetic_order": "none"}, "notes_on_the_results": {"notes": ["By Löwdin's projections, O1's p orbital along the axis of Vzz holds 1.89 electrons, and the two across it 1.43 each on average; O3's p orbital along the axis of Vzz holds 1.31 electrons, and the two across it 1.80 each on average; O4's p orbital along the axis of Vzz holds 1.89 electrons, and the two across it 1.43 each on average. These counts move charge from anions to cations, so they compare only between sites with like neighbours, and to about 0.03 electron. In our tests such counts followed large changes of a gradient, but not always those of about 10%.", "Where the asymmetry is near 1, Vzz's sign and axis say little.", "The remaining notes are on the crystal's structure and ground state.", "Its volume ends 5% smaller than in the measured structure from which it began. The calculation leaves out thermal and zero-point expansion."]}, "run_times": {"this_property": ["r²SCAN+rVV10 single point with electric field gradients (56 atoms, 80 k-points): 43 s on 16 vCPUs (Intel Xeon).", "r²SCAN+rVV10 single point (56 atoms, 80 k-points): 48 s on 16 vCPUs (Intel Xeon).", "Together these used 24 vCPU-minutes."]}}